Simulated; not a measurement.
{"formula": "La2Bi2Ti3O12", "space_group": "Fmm2", "property": "refractive index and optical absorption", "method": {"name": "r²SCAN by independent particles, moved to HSE06's gap, without excitons, local fields, phonons or spin–orbit coupling", "program": "dft", "known_error": "In our tests on 54 crystals with direct gaps over 1.2 eV, it missed the refractive index measured below the gap by 3% on average, while Abbe numbers were about a quarter too high, and absorption near the edge was often only half the measured."}, "notes": ["If p, d or f levels of Bi form a band edge, spin–orbit coupling mixes them, which can brighten a weak or forbidden transition, though not one that parity forbids, and can shrink the spread between polarisations. r²SCAN misplaces the f levels of La, so the transitions from or to them are unreliable.", "The onsets share the error of HSE06's gap. In our tests on 25 oxides of early transition metals to which it gave 2 to 4 eV, HSE06 missed the measured gap, mostly an edge of absorption, by 0.4 eV on average, and was usually too wide.", "Coordinates of k are in the reciprocal axes of the conventional cell."], "values": {"refractive_index_at_long_wavelengths": 2.28, "electronic_permittivity": 5.21, "refractive_index_at_589_nm": 2.36, "refractive_index_at_589_nm_by_polarisation": {"along a": 2.35, "along b": 2.35, "along c": 2.37}, "birefringence_at_long_wavelengths": 0.013, "birefringence_at_589_nm": 0.018, "abbe_number": 25, "onset_of_direct_absorption_at_1_per_μm_eV": 4.08, "onset_above_band_gap_eV": 0.6, "onset_of_direct_absorption_at_10_per_μm_eV": 4.7, "direct_absorption_at_589_nm_per_μm": 0, "efficiency_of_an_ideal_solar_cell_0.5_μm_thick_by_direct_absorption_percent": 0.1}, "structure": {"cell": {"a": 5.429, "b": 33.075, "c": 5.439}, "sites": [["La", "8c", 0, 0.0651, 0], ["Bi", "8c", 0, 0.2115, 0.0832], ["Ti", "4a", 0, 0, 0.4989], ["Ti", "8c", 0, 0.1274, 0.5019], ["O", "8b", 0.25, 0.25, 0.2968], ["O", "8c", 0, 0.0583, 0.4973], ["O", "8c", 0, 0.181, 0.4877], ["O", "8d", 0.2509, 0, 0.7464], ["O", "16e", 0.2497, 0.115, 0.2479]], "relaxed_in": "r²SCAN", "starting_structure": "a calculated one from the Alexandria database"}, "ground_state": {"method": "r²SCAN", "program": "dft", "energy_above_hull_meV_per_atom": 0, "magnetic_order": "none"}, "notes_on_the_results": {"notes": ["Every transition is moved up by 1.05 eV, which makes the least direct gap 3.76 eV, as in HSE06. The band gap in HSE06 is 3.48 eV, and without phonons nothing is absorbed between the two.", "The transition across r²SCAN's least direct gap, at the zone-boundary point k = (0, 1, 0), is weak: its Kane energy 2|p|²/m is 0.25 eV, as a mean over polarisations (0.38 along a, 0.00 along b and 0.37 along c). That is summed over the 2 transitions within about 0.03 eV of the lowest. The first transition at that point whose mean Kane energy is 1 eV or more lies 0.66 eV higher.", "Direct absorption that is under 1 per μm, but can still matter in a thick piece, begins at the least direct gap of 3.76 eV.", "Some polarisation reaches 1 per μm at 4.05 eV, and at 4.70 eV all of them do, a spread of 0.64 eV. By axis, it is first reached at 4.05 eV along a, 4.70 eV along b and 4.06 eV along c. In between, the strongest absorption falls back to 1.6 per μm, at 4.29 eV.", "Up to 11 eV, the mean ε₂, smoothed, has peaks of 8.3 at 6.3 eV and 6.8 at 8.7 eV.", "The remaining notes are on the crystal's structure and ground state.", "Without spin–orbit coupling, a wide gap in r²SCAN of an oxide of Bi is typically within about 10% of the measured edge of absorption."]}, "run_times": {"this_property": ["HSE06 single point with band energies (19 atoms, 49 k-points, bands at 6 k-points): 55 s on 16 vCPUs (AMD EPYC).", "r²SCAN single point with independent-particle optics, 2 runs (19 atoms, 81 k-points): 44 s (1 k-point for the optics, 69 empty bands) and 12 min (94 empty bands) on 4 vCPUs (AMD EPYC).", "Together these used 67 vCPU-minutes."]}}